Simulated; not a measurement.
{"formula": "Cs4CdU3O12", "space_group": "Im-3m", "property": "refractive index and optical absorption", "method": {"name": "r²SCAN by independent particles, moved to HSE06's gap, without excitons, local fields, phonons or spin–orbit coupling", "program": "dft", "known_error": "In our tests on 54 crystals with direct gaps over 1.2 eV, it missed the refractive index measured below the gap by 3% on average, while Abbe numbers were about a quarter too high, and absorption near the edge was often only half the measured."}, "notes": ["With an empty 5f shell, the real absorption can begin far under HSE06's gap. UO₃'s begins about 1 eV under it (Wei et al., Chem. Sci. 16, 6744, 2025), and uranyl salts absorb from 2.5 eV (Skrodzki et al., Sci. Rep. 8, 11629, 2018), though our HSE06 gives UO₂F₂ a gap of 5.0 eV. If p, d or f levels of uranium form a band edge, spin–orbit coupling mixes them, which can brighten a weak or forbidden transition, though not one that parity forbids. r²SCAN misplaces the f levels of uranium, so the transitions from or to them are unreliable.", "The onsets share the error of HSE06's gap. In our three tests on gaps that end in an empty f level, HSE06 without spin–orbit coupling lay 0 to 1.1 eV above the measured optical gap.", "The remaining notes are on the crystal's structure and ground state.", "Where empty 5f levels set the gap, that in r²SCAN can be far narrower than a hybrid functional's, and we haven't tested it against measurement.", "With spin–orbit coupling a gap in r²SCAN is usually too narrow, so it needn't be nearer the real one than the gap without."], "caution": "Some of these results are doubtful; see the notes after them.", "values": {"refractive_index_at_long_wavelengths": 2.09, "electronic_permittivity": 4.35, "refractive_index_at_589_nm": 2.15, "abbe_number": 21, "onset_of_direct_absorption_at_1_per_μm_eV": 3.96, "onset_above_band_gap_eV": 0.32, "onset_of_direct_absorption_at_10_per_μm_eV": 4.12, "direct_absorption_at_589_nm_per_μm": 0, "efficiency_of_an_ideal_solar_cell_0.5_μm_thick_by_direct_absorption_percent": 0.3}, "structure": {"cell": {"a": 8.788}, "sites": [["Cs", "8c", 0.25, 0.25, 0.25], ["Cd", "2a", 0, 0, 0], ["U", "6b", 0, 0.5, 0.5], ["O", "12d", 0.25, 0, 0.5], ["O", "12e", 0.2776, 0, 0]], "relaxed_in": "r²SCAN", "starting_structure": "a calculated one from the Alexandria database"}, "ground_state": {"method": "r²SCAN", "program": "dft", "energy_above_hull_meV_per_atom": 30, "magnetic_order": "none"}, "notes_on_the_results": {"notes": ["Every transition is moved up by 1.53 eV, which makes the least direct gap 3.68 eV, as in HSE06. The band gap in HSE06 is 3.63 eV, and without phonons nothing is absorbed between the two. The calculated cell is nearly 4 copies of a smaller one, whose bands it folds together, so the least direct gap here may be an indirect gap of that smaller cell.", "The transition across r²SCAN's least direct gap, at N in this cell's folded zone, is forbidden or nearly so: its Kane energy 2|p|²/m is under 0.01 eV. The first transition at that point whose mean Kane energy is 1 eV or more lies 2.68 eV higher.", "Up to 11 eV, the mean ε₂, smoothed by 0.1 eV, has 5 peaks, of which the lowest in energy and the most prominent are 3.4 at 4.5 eV, 3.1 at 5.6 eV, 4.8 at 7.7 eV and 4.1 at 10.5 eV.", "Spin–orbit coupling, which is left out, narrows the band gap by 0.70 eV, and may move the onsets by as much. A solar cell's efficiency could be far from this one."]}, "run_times": {"this_property": ["HSE06 single point with band energies (20 atoms, 3×3×3 k-mesh, bands at 3 k-points): 96 s on 16 vCPUs (Intel Xeon).", "r²SCAN single point with independent-particle optics (20 atoms, 4×4×4 k-mesh, 190 bands, k·p interpolation between the k-points): 83 s on 4 vCPUs (Intel Xeon).", "r²SCAN single point with independent-particle optics (20 atoms, 4×4×4 k-mesh, 1 k-point for the optics, 67 empty bands): 29 s on 4 vCPUs (Intel Xeon).", "Together these used 33 vCPU-minutes."]}}